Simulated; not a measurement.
{"formula": "NaBC4O8", "space_group": "Cmcm", "property": "spin–orbit splittings at the band edges", "method": {"name": "r²SCAN with spin–orbit coupling", "program": "dft", "known_error": "In our tests on 11 semiconductors with no atom heavier than tellurium, r²SCAN's split-off energies were typically 5% under the measured ones (in Carrier and Wei, arXiv:cond-mat/0403409), while its gaps are usually too narrow, and its spin splittings have had only one test against measurement (Sakano et al., arXiv:1205.3005)."}, "notes": ["The bands, and so the gap, were made self-consistent with spin–orbit coupling, with no atom moved.", "The crystal has an inversion, which with time reversal keeps every level twofold, so no band's spins are split.", "Coordinates of k are in the reciprocal axes of the conventional cell.", "The remaining notes are on the crystal's structure and ground state.", "The gap in r²SCAN is typically 20 to 30% too narrow, by our tests."], "structure": {"cell": {"a": 8.075, "b": 10.301, "c": 7.795}, "sites": [["Na", "4c", 0, 0.068, 0.25], ["B", "4c", 0, 0.5671, 0.25], ["C", "8f", 0, 0.2247, 0.652], ["C", "8g", 0.0948, 0.3587, 0.25], ["O", "8f", 0, 0.1288, 0.5632], ["O", "8f", 0, 0.3465, 0.5997], ["O", "8g", 0.1458, 0.48, 0.25], ["O", "8g", 0.1793, 0.2621, 0.25]], "relaxed_in": "r²SCAN", "starting_structure": "a measured one from the Crystallography Open Database"}, "values": {"r²SCAN_gap_without_the_coupling_eV": 4.04, "r²SCAN_gap_with_the_coupling_eV": 4.04, "valence_top_at": "near k = (0, 0.42, 0)", "conduction_bottom_at": "near k = (0, 0, 0.42)", "valence_spin_splitting_meV": 0, "valence_spin_splitting_coefficient_α_eV_Å": 0, "conduction_spin_splitting_meV": 0, "conduction_spin_splitting_coefficient_α_eV_Å": 0}, "ground_state": {"method": "r²SCAN", "program": "dft", "energy_above_hull_meV_per_atom": 82, "magnetic_order": "none"}, "notes_on_the_results": {"notes": ["Without the coupling, neither edge is a threefold level that lies clear of the other bands, so no split-off energy is given."]}, "run_times": {"this_property": ["r²SCAN+SOC single point with band energies (28 atoms, 32 k-points, with a search for the band edges over many further k-points): 13 s on 16 vCPUs (AMD EPYC)."]}}